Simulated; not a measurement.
{"formula": "ScSi2", "space_group": "C2/m", "property": "optical response and colour of a metal", "method": {"name": "r²SCAN", "program": "dft", "known_error": "In our tests on 21 metals, its reflectance near 633 nm missed the measured one by 4 percentage points in the median, but by 19 to 28 in copper, TiN and AuAl₂, and in an earlier test by 38 in VN."}, "notes": ["The spectrum is that of independent particles, without local fields or spin–orbit coupling. The free electrons' damping isn't calculated, but taken as 0.1 eV. The transitions between bands are smeared by 0.1 eV, and their lifetimes, which would smooth peaks and dips, are left out.", "A reflectance is a flat surface's at normal incidence, and the colour is that of its mirror reflection in daylight. They and ε are means over polarisations. The film is free-standing and has that mean ε, and the sunlight is AM1.5G. The sphere is far smaller than the wavelength, and a value for a range is a mean over photon energy.", "The lowest plasmon is taken as the first energy at which ε₁ rises through zero with an ε₂ under 2, or under 5 if that zero is sharp. The strongest peak of energy loss can lie far higher. Over 8 eV ε₁ often grazes zero, so the plasmon can be many eV wide, and another zero could have counted. Its energy hasn't been tested against measurement."], "caution": "The crystal's structure or ground state is in some doubt; see the notes after the results.", "structure": {"cell": {"a": 9.714, "b": 3.782, "c": 5.874, "beta": 103.99}, "sites": [["Sc", "4i", 0.1701, 0, 0.2128], ["Si", "4i", 0.1075, 0, 0.6525], ["Si", "4i", 0.4436, 0, 0.1503]], "relaxed_in": "r²SCAN", "starting_structure": "a calculated one from the Alexandria database"}, "values": {"unscreened_plasma_energy_of_free_electrons_eV": 2.69, "least_unscreened_plasma_energy_over_polarisations_eV": 2.46, "polarisation_of_plasmon_and_onset": "in the direction in which the crystal conducts best", "lowest_plasmon_eV": 16.81, "interband_onset_eV": null, "reflectance_percent": {"450 nm": 50, "550 nm": 52, "633 nm": 53, "650 nm": 53}, "permittivity_at_633_nm": {"ε1": 2.8, "ε2": 21}, "interband_ε2": {"0.5 eV": 65, "0.75 eV": 50, "1 eV": 37, "1.25 eV": 31, "1.5 eV": 28, "2 eV": 21, "3 eV": 14, "5 eV": 12}, "colour_CIELAB": {"L*": 77, "a*": -1, "b*": 2, "C*": 2}, "sunlight_absorbed_by_an_opaque_piece_percent": 44, "daylight_through_a_10_nm_film_percent": 22, "width_of_hyperbolic_range_eV": 0.0, "absorption_of_a_small_sphere_in_water_um2_per_um3": {"400 to 700 nm": 14, "700 to 1350 nm": 4.7}, "mean_interband_ε2_from_800_to_2500_nm": 41}, "ground_state": {"method": "r²SCAN", "program": "dft", "energy_above_hull_meV_per_atom": 103, "magnetic_order": "none"}, "notes_on_the_results": {"notes": ["The free electrons' plasma energy is 2.69 eV (3.0 along b, 2.6 at 29° from a and 2.5 at 43° from c). The plasmon is given for light polarised in the direction in which the crystal conducts best. That polarisation's ε₁ first rises through zero at 0.43 eV, but with an ε₂ of 87 that is too damped to count as a plasmon. The lowest zero that is sharp, or has little loss, is the plasmon at 16.81 eV.", "For light polarised in the direction in which the crystal conducts best, the ε₂ of the transitions between bands is already over 1 at 0.3 eV, the lowest energy that is looked at, so no onset is given. A clear window, in which it stays under 1 just above the plasmon, is looked for only where the plasmon lies under 5 eV.", "At 633 nm, by axis, ε is −1.5 + 19i along b, 1.9 + 18i at 31° from a and 8.0 + 25i at 45° from c. Depending on the polarisation, the reflectance runs from 50 to 54%, a contrast of 4 points.", "The absorption of a small sphere of it in water has no strong, clear peak between 0.5 and 5 eV, but rises to 46 μm² per μm³ by 5 eV. The sphere's plasmon needs ε₁ near −3.5 and a small ε₂.", "From 0.70 eV to 3.18 eV, ε₁ is negative for one polarisation and positive for another, and that is the widest of several such stretches. But to count as hyperbolic it has to be larger in size than ε₂ in both, and no such range is 0.05 eV wide. Within that stretch it comes nearest at 1.72 eV, where ε is −5.7 + 24i along b and 8.7 + 23i at 44° from c.", "The remaining notes are on the crystal's structure and ground state.", "Another structure of this formula, one built by analogy with a form of ScGe₂, in space group Cmcm, lies 29 meV per atom below the crystal."]}, "run_times": {"this_property": ["r²SCAN single point with independent-particle optics (6 atoms, 576 k-points, 288-point k-mesh for the optics, 62 bands, k·p interpolation between the k-points): 42 s on 4 vCPUs (AMD EPYC)."]}}